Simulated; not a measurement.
{"formula": "Ni14PtCu", "space_group": "Amm2", "property": "magnetic ground state among collinear orders", "method": {"name": "r²SCAN", "program": "dft", "known_error": "On metals of V to Ni other than oxides and halides in our tests, it told rightly whether a magnet has a net moment or is an antiferromagnet in 82 of 96, made strong magnets' net moments 14% too large on average, and gave moments to 13 of 22 that have no magnetic order. Its competing phases and elements may have used any of our builds. Put on one zero, their energies agreed within 0.13 meV per atom in nine of ten, but about one magnetic run in fifty ended in another state."}, "notes": ["The moments are spins alone, and a site's is that within a sphere whose radius is about 0.4 of its atom's shortest bond.", "A label such as Ni1 counts that element's sites, in the structure's order.", "The values with spin–orbit coupling rest on a further run, with no atom moved and the spins started along c. All the others leave it out.", "Moments that are too large can reverse the polarisation's sign, as they do in iron.", "In our tests r²SCAN made most magnetic metals' net moments too large, a few by over half. A weak moment can be several times too large, and even a large one may not be real."], "caution": "Some of these results are doubtful; see the notes after them.", "values": {"magnetic_order": "ferromagnetic", "kind_of_order_is_decided_in_this_method": true, "net_moment_μB_per_formula_unit": 10.28, "magnetisation_T": 0.68, "site_moments_μB": {"Ni1": 0.8, "Ni2": 0.77, "Ni3": 0.82, "Ni4": 0.86, "Ni5": 0.79, "Ni6": 0.67, "Ni7": 0.79, "Pt": 0.26}, "spin_polarisation_at_fermi_level_percent": -73, "with_spin_orbit": {"sizes_of_spin_moments_μB": {"Ni": {"from": 0.7, "to": 0.87}, "Pt": 0.28}, "net_spin_moment_μB_per_formula_unit": 10.6}, "without_it_on_the_same_k_points": {"sizes_of_spin_moments_μB": {"Ni": {"from": 0.71, "to": 0.87}, "Pt": 0.29}, "net_spin_moment_μB_per_formula_unit": 10.67}, "list_of_orders": [{"order": "parallel spins", "energy_meV_per_magnetic_atom": 0}, {"order": "no moments", "energy_meV_per_magnetic_atom": 118}]}, "structure": {"cell": {"a": 8.157, "b": 4.982, "c": 8.649}, "sites": [["Ni", "2a", 0, 0, 0], ["Ni", "2a", 0, 0, 0.4997], ["Ni", "4c", 0.2452, 0, 0.6633], ["Ni", "4c", 0.2471, 0, 0.1651], ["Ni", "4d", 0, 0.2505, 0.2487], ["Ni", "4e", 0.5, 0.2494, 0.582], ["Ni", "8f", 0.2433, 0.2473, 0.4167], ["Pt", "2b", 0.5, 0, 0.8317], ["Cu", "2b", 0.5, 0, 0.3322]], "relaxed_in": "r²SCAN", "starting_structure": "a calculated one from the Alexandria database"}, "ground_state": {"method": "r²SCAN", "program": "dft", "energy_above_hull_meV_per_atom": 39}, "notes_on_the_results": {"notes": ["By their coarse meshes of k-points, the list's energies can be several meV off.", "The polarisation is averaged over about 0.1 eV, and is negative since it favours the minority spin.", "This is the lowest state found from 13 collinear starts. The list's distances and energies, per Ni, are from rougher runs with fewer k-points, on the structure relaxed from parallel spins. With the two compared states relaxed and with the full k-points, the best other state lies 116 meV per Ni higher."]}}